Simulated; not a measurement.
{"formula": "Sc4Ir5Ga", "space_group": "P4/mmm", "property": "plasma frequency and Fermi velocity", "method": {"name": "r²SCAN", "program": "The DFT code and BoltzTraP2 26.3.1", "known_error": "In our tests on 28 metals, its plasma frequencies missed the measured ones by 13% in the median and were mostly too high, most of all in the magnets Fe and FeSn, at 1.7 and 2.6 times the measured."}, "caution": "Some of these results are doubtful; see the notes after them.", "structure": {"cell": {"a": 3.189, "c": 15.727}, "sites": [["Sc", "2g", 0, 0, 0.1025], ["Sc", "2g", 0, 0, 0.3074], ["Ir", "1c", 0.5, 0.5, 0], ["Ir", "2h", 0.5, 0.5, 0.2047], ["Ir", "2h", 0.5, 0.5, 0.4093], ["Ga", "1b", 0, 0, 0.5]], "relaxed_in": "r²SCAN", "starting_structure": "a calculated one from the Alexandria database"}, "values": {"plasma_frequency_eV": null, "rms_fermi_velocity_1e5_m_per_s": null, "resistivity_times_mean_free_path_1e-16_ohm_m2": null}, "ground_state": {"method": "r²SCAN", "program": "dft", "energy_above_hull_meV_per_atom": 28, "magnetic_order": "none"}, "notes_on_the_results": {"notes": ["The sums over the Fermi surface are at 300 K, without spin–orbit coupling. The plasma frequency is Drude's, unscreened. All electrons are taken to have one mean free path λ, which isn't calculated. Correlations that make electrons heavier are left out. The figures below failed a check, so they are only a guide, and aren't given as values.", "The plasma frequency is 2.89 eV in the ab plane and 1.01 along c, with a root mean square of 2.43. The root-mean-square velocity is 4.07 × 10⁵ m/s. On their own k-mesh, these sums have 0.22 states per eV and atom at the Fermi level.", "The resistivity times λ is 31.4 × 10⁻¹⁶ Ω m² in the ab plane and 132 along c, with a harmonic mean of 42.1.", "These figures aren't quite converged: between the two densest k-meshes that were used, the lowest, the middle and the highest plasma frequency differ by 0.01, 0.13 and 0.13 eV, and their root mean square by 4%.", "These figures fail our check of the slopes at some points, where the interpolated ones are about 6% too shallow."]}, "run_times": {"this_property": ["r²SCAN single point with band energies (10 atoms, 288 k-points, bands at 63 k-points): 21 s on 4 vCPUs (AMD EPYC).", "r²SCAN single point with band energies, 29 runs (10 atoms, 288 k-points): from 12 s (bands at 144 k-points) to 51 s (bands at 1,181 k-points) on 16 vCPUs, summing to 12 min.", "BoltzTraP2, band interpolation and Boltzmann transport, 5 runs (10 atoms, 11 bands): from 6 s (63 irreducible k-points) to 50 s (2,079 irreducible k-points) on 4 vCPUs (AMD EPYC), summing to 93 s.", "BoltzTraP2, band interpolation and Boltzmann transport, 2 runs (10 atoms, 11 bands): 3.0 min (5,655 irreducible k-points) and 24 min (15,351 irreducible k-points) on 32 vCPUs (AMD EPYC).", "Together these used 18 vCPU-hours."]}}